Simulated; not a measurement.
{"fragment": "SiBr2Cl2", "formula": "SiBr2Cl2", "face": "NbSi₂(10-12)", "about": "Part of a network of reactions for the thermal atomic layer deposition of NbSi2 on itself. The slab was cut from the crystal at rev-vdW-DF2's lattice (a = 4.810, c = 6.607 Å), and is 7.6 Å thick, with its lowest 52% of atoms held and Si outermost. In rev-vdW-DF2 it had the lowest surface energy, by only 1 to 3%, of 24 endings of 6 low-index faces that aren't polar, each in its smallest cell, at chemical potentials midway between those of the film's equilibria with its two neighbouring solids. In rev-vdW-DF2's tests of this slab with Cl, CO and an adatom, a finer k-mesh than the energies' moved an energy of adsorption by up to 0.006 eV (0.5%), a wider cell (where the site was the same) by 0.01 eV (1.0%), and more held layers by 0.03 eV (2.5%), where the percentages are of those energies' mean size.", "method": "Plane-wave PAW DFT. rev-vdW-DF2 made the structures and vibrations, from starts that learned potentials proposed, and r²SCAN+rVV10, optB88-vdW and RPBE are single points on those structures. optB88-vdW is close kin to rev-vdW-DF2, so their agreement shows little, and RPBE has no dispersion, so it binds large fragments too weakly. A star marks what is adsorbed. Each fragment is alone in its cell on a clean face, where a film that grows is crowded and rough. Energies are electronic, with no zero-point energy unless they say so. The slab is Nb27Si60, with its lowest 45 atoms held, in a cell of 1.53 nm² by 27.5 Å, with a dipole correction. Its k-mesh is 2×2 shifted for structures and 3×3 shifted for energies, which are extrapolated from a Gaussian smearing of 0.2 eV. Each energy had a search for lower electronic states. rev-vdW-DF2's also tested for a magnet, and the other methods have spin only where it found one. Free molecules and solids were relaxed in rev-vdW-DF2 too, in cells and meshes of their own, and each method has one cutoff for them and the slab. Atoms count as bonded within 1.22 times the sum of their covalent radii plus 0.1 Å, and hollows of different stacking aren't told apart. Wavenumbers are with the slab held still, so by the reduced mass the stretch of a bond to one of its atoms is too low, by up to about half where that atom is much the lighter.", "search": "The learned potential PET-MAD relaxed 112 starts, which were made by bringing the free molecule down onto the face, so a form that lies behind a barrier isn't among them. It then tried 96 changes to the lowest. Another learned potential relaxed 144 more starts. DFT relaxed 5 of the proposed structures.", "known_errors": ["Against 9 binding energies of H, O and small molecules on Ru, Rh and Ir, derived from measurements, the mean absolute error was 0.33 eV (29% of the mean size) in rev-vdW-DF2, 0.49 (43%) in r²SCAN+rVV10, 0.33 (29%) in optB88-vdW and 0.29 (25%) in RPBE. In rev-vdW-DF2, all of them were too strong. RPBE's error is mostly that of NH₃ and two alkanes, which it binds too weakly or not at all. In rev-vdW-DF2, 7 differences between them of over 0.2 eV (0.61 on average) were 25% off, and 100% had the right sign. So rev-vdW-DF2 missed our pass mark (0.2 eV and 25%, with differences under 50% off and 85% right in sign). Trends between faces are barely tested. No measured case had a halogen, a precursor or a large ligand, or was on Mo or a compound.", "A random 75 early fragments were searched again, about three times as hard and from another seed. In rev-vdW-DF2 that found a state over 0.1 eV lower (3% of a mean formation energy) in 6 of them, by at most 0.8 eV. The larger ones among them had had about 50 to 65 starts on PET-MAD, where later ones have 112."], "adsorption_energy_eV": {"reaction": "SiBr2Cl2(g) → SiBr2Cl2*", "rev-vdW-DF2": -0.47, "r²SCAN+rVV10": -0.48, "optB88-vdW": -0.59, "RPBE": 0.25, "range": "0.84 eV, 188% of their mean size (0.12 eV without RPBE)", "signs": "differ, but only by RPBE's"}, "formation_energy_eV": {"reaction": "2 HCl(g) + SiH4(g) + 2 HBr(g) → SiBr2Cl2* + 4 H2(g)", "rev-vdW-DF2": -3.53, "r²SCAN+rVV10": -3.69, "optB88-vdW": -3.75, "RPBE": -2.43, "range": "1.32 eV, 39% of their mean size (0.22 eV without RPBE)", "signs": "agree"}, "desorption": {"about": "Whole, by detailed balance with an ideal gas, assuming that every collision sticks with no barrier, on 15 sites a nm². It may react sooner. The adsorbate's atoms vibrate harmonically on a rigid slab, with imaginary modes and those under 50 cm⁻¹ raised to that, which understates the entropy of what is loosely bound.", "°C": [200, 300, 400], "rev-vdW-DF2_zero_point_change_on_adsorbing_eV": 0.02, "free_energy_of_adsorption_at_10_Pa_eV": {"rev-vdW-DF2": [0.84, 1.09, 1.35], "r²SCAN+rVV10": [0.83, 1.09, 1.34], "optB88-vdW": [0.72, 0.98, 1.23]}, "log10_rate_constant_per_s": {"rev-vdW-DF2": [12.6, 13.3, 13.7], "r²SCAN+rVV10": [12.5, 13.2, 13.7], "optB88-vdW": [11.4, 12.2, 12.8], "range": [1.2, 1.1, 0.9]}, "unbound_at_this_structure_or_too_weakly_bound_for_a_rate_in": ["RPBE"]}, "in_rev-vdW-DF2": {"bonded": "no bond to the slab", "bonds_to_the_slab_Å": "none, and the nearest contact is 3.72 Å", "own_bonds_Å": {"Cl1–Si2": 2.04, "Si2–Cl3": 2.04, "Si2–Br4": 2.21, "Si2–Br5": 2.21}, "bader_charge_e": -0.04, "bader_charges_e": {"Cl1": -0.71, "Si2": 2.68, "Cl3": -0.73, "Br4": -0.64, "Br5": -0.64}, "work_function_eV": {"clean": 4.98, "with_it": 4.89}, "largest_move_of_a_slab_atom_Å": 0.02, "wavenumbers_cm-1": "8 10 15 25 26 31 101 112 161 168 168 303 467 537 579", "structure_Å": "Cl1 0.00 0.00 5.69; Si2 -0.06 0.25 3.66; Cl3 -0.05 -1.58 2.76; Br4 1.73 1.38 3.01; Br5 -1.89 1.34 3.10"}, "run_times": ["a search for a fragment's poses with the learned potential PET-MAD (92 atoms): 877 s on 16 vCPUs (Intel Xeon).", "relaxations with a learned potential, and not DFT (92 atoms): 23 s on one shared H100.", "rev-vdW-DF2 relaxation of a slab, 6 runs (87 to 92 atoms): 33 to 717 s each on 16 vCPUs (AMD EPYC, Intel Xeon).", "rev-vdW-DF2 single point on a slab, with a search for lower electronic states, 3 runs (87 to 92 atoms): 26 to 355 s each on 16 vCPUs (AMD EPYC).", "r²SCAN+rVV10 single point on a slab, with a search for lower electronic states, 2 runs (87 to 92 atoms): 167 to 591 s each on 16 vCPUs (AMD EPYC, Intel Xeon).", "optB88-vdW single point on a slab, with a search for lower electronic states, 2 runs (87 to 92 atoms): 63 to 92 s each on 16 vCPUs (AMD EPYC).", "RPBE single point on a slab, with a search for lower electronic states, 2 runs (87 to 92 atoms): 34 to 49 s each on 16 vCPUs (AMD EPYC).", "rev-vdW-DF2 force constants of an adsorbate by finite differences in the DFT code (92 atoms): 416 s on 16 vCPUs (AMD EPYC)."]}